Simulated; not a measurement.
{"formula": "Cu3VTeS3", "space_group": "R3m", "property": "elastic stiffness", "method": {"name": "r²SCAN, from the stresses under strains of about 1% with the atoms relaxed, at 0 K", "program": "dft", "known_error": "In our tests of r²SCAN on semiconductors and insulators without moments, the bulk modulus was typically 6% from the measured one (167 crystals), and the shear modulus 4%, mostly too high (57)."}, "notes": ["The constants are the independent ones, in Voigt's notation, with x along a and y in the plane of a and b.", "The first three moduli are a polycrystal's, as Hill's means of Reuss's and Voigt's bounds, and they give the sound speeds and the Debye temperature. The hydrostatic bulk modulus is a single crystal's, in the limit of zero pressure. The minimum conductivity is Cahill's estimate of what vibrations alone would carry in the same solid fully disordered, at high temperature, and isn't the crystal's.", "An elastically stable crystal can still have unstable vibrations.", "The values leave out spin–orbit coupling.", "The remaining notes are on the crystal's structure and ground state.", "r²SCAN puts Cu's and Ag's filled d levels too high, so such a compound's gap is typically 0.6 to 1.1 eV too narrow, and can close."], "values": {"bulk_modulus_GPa": 44.9, "shear_modulus_GPa": 27.3, "young_modulus_GPa": 68.1, "poisson_ratio": 0.25, "elastically_stable": true, "elastic_constants_GPa": {"C11": 76.6, "C12": 24.1, "C13": 31.6, "C33": 76.7, "C44": 32.7, "C14": 3.6}, "density_g_per_cm3": 4.64, "hydrostatic_bulk_modulus_GPa": 44.9, "bulk_modulus_bounds_GPa": [44.9, 44.9], "shear_modulus_bounds_GPa": [26.8, 27.8], "universal_anisotropy_index": 0.2, "bulk_over_shear_modulus": 1.64, "young_moduli_along_x_y_z_GPa": [61.1, 61.1, 56.9], "linear_compressibilities_along_x_y_z_per_TPa": [7.88, 7.88, 6.55], "longitudinal_sound_speed_km_per_s": 4.19, "transverse_sound_speed_km_per_s": 2.43, "mean_sound_speed_km_per_s": 2.69, "debye_temperature_K": 291, "minimum_lattice_thermal_conductivity_W_per_m_K": 0.66}, "structure": {"cell": {"a": 7.944, "c": 9.149}, "sites": [["Cu", "9b", 0.1622, 0.8378, 0], ["V", "3a", 0, 0, 0.1691], ["Te", "3a", 0, 0, 0.448], ["S", "9b", 0.1829, 0.8171, 0.7537]], "relaxed_in": "r²SCAN", "starting_structure": "a calculated one, made by putting other elements into a structure from the Materials Project or the Crystallography Open Database and relaxing it with the learned potential PET-OMat"}, "ground_state": {"method": "r²SCAN", "program": "dft", "energy_above_hull_meV_per_atom": 0, "magnetic_order": "none"}, "run_times": {"this_property": ["r²SCAN relaxation in a fixed cell for the elastic constants, 5 runs (8 atoms, 500 k-points): from 16 s (2 steps) to 42 s (5 steps) on 16 vCPUs (AMD EPYC), summing to 3.0 min."]}}